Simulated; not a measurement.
{"formula": "SrSnO3", "space_group": "I4/mcm", "property": "point defect", "of": {"defect": "N on O's site", "site": ["O", "4a", 0, 0, 0.25]}, "method": {"name": "HSE06 supercell at one k-point, with the atoms held where r²SCAN left them after a search in PBEsol, and corrected for its size", "program": "VASP 6.6.1, with our DFT code for the band gap and the permittivities, and pydefect 0.10.1 for the correction", "known_error": "Only two deep acceptors' levels were checked, which were 0.06 and 0.13 eV deeper than measured."}, "notes": ["Each charge's spin was chosen in PBEsol, at a k-point that splits degenerate levels, so a higher one may be the true one. Only the nearest neighbours are listed, so longer bonds may be left out.", "The remaining notes are on the crystal's structure and ground state.", "A real form can lie above another if it is made at high pressure or temperature. DFT can also misrank two forms, as r²SCAN puts rutile above anatase, and hcp Co above bcc.", "The gap in r²SCAN is typically 20 to 30% too narrow, by our tests."], "caution": "Some of these results are doubtful; see the notes after them.", "structure": {"cell": {"a": 5.675, "c": 8.225}, "sites": [["Sr", "4b", 0, 0.5, 0.25], ["Sn", "4c", 0, 0, 0], ["O", "4a", 0, 0, 0.25], ["O", "8h", 0.1979, 0.6979, 0]], "relaxed_in": "r²SCAN", "starting_structure": "a calculated one from the Materials Project"}, "values": {"host_band_gap_eV": 3.48, "stable_charges": [3, 2, 0, -1], "further_charges_may_be_stable": true, "transition_levels": [{"charges": "+3/+2", "above_valence_band_eV": 0.87, "below_conduction_band_eV": 2.61}, {"charges": "+2/0", "above_valence_band_eV": 1.32, "below_conduction_band_eV": 2.16}, {"charges": "0/-1", "above_valence_band_eV": 2.24, "below_conduction_band_eV": 1.24}]}, "ground_state": {"method": "r²SCAN", "program": "our DFT code", "energy_above_hull_meV_per_atom": 7, "magnetic_order": "none"}, "notes_on_the_results": {"notes": ["Charges from +3 to −1 were calculated, in a supercell of 60 atoms whose images lie 9.9 Å apart. There, at one mean-value k-point, away from Γ, VASP relaxed 16 defect structures with PBEsol, and then, with r²SCAN, the best at each charge that the defect held. A relaxation stops, often at its first step in the second functional, once it is predicted to gain under 4 meV more in the first or 8 meV in the second, and that gain is counted. One that runs out of steps may have up to 50 meV left. The size correction (after Kumagai and Oba) uses a static permittivity of 15.2 to 18.8 by axis. Of two sites it is on the one that is lowest at a charge of −1, by 0.04 eV in PBEsol. Its other charges were started only there, and on another site its levels may differ.", "VASP then ran HSE06 on five of the defect's structures and on the perfect cell, with the atoms held. Those are the states that were stable in r²SCAN or might become so, and the hybrid hasn't tested any other charge. The valence-band top is the perfect cell's highest level, moved by r²SCAN's step from its k-point to the true top, and the gap of 3.5 eV is HSE06's by our DFT code. These values leave out spin–orbit coupling, which hardly changes the ground state's gap.", "As the Fermi level rises through the gap, the defect's charge goes from +3 to +2, then 0, then −1. (+3/+2) lies 0.87 eV above the valence-band top and 2.61 eV below the conduction-band bottom. (+2/0) lies 1.32 eV above the valence-band top and 2.16 eV below the conduction-band bottom. It takes more than one electron at once, but there the charge +1 lies 0.06 eV higher, so near that a negative U isn't shown. (0/−1) lies 2.24 eV above the valence-band top and 1.24 eV below the conduction-band bottom.", "Counting from the valence-band top, the study from r²SCAN's energies, in the same gap, has (+3/+2) at 0.92 eV; (+2/+1) at 1.07 eV; (+1/0) at 1.35 eV; (0/−1) at 2.32 eV.", "At a charge of −1, it has 2 Sn at 2.02 Å and 4 Sr at 2.59 to 2.98 Å, where O had 2 Sn at 2.06 Å and 4 Sr at 2.84 Å. At a charge of 0, with one unpaired electron and 80% of the atoms' spin on one N, it has 2 Sn at 2.11 Å and 4 Sr at 2.72 to 3.00 Å, where O had 2 Sn at 2.06 Å and 4 Sr at 2.84 Å. At a charge of +2, with one unpaired electron and 89% of the atoms' spin on one N and one O, it has 1 O at 1.39 Å, 2 Sn at 2.16 to 2.20 Å and 3 Sr at 2.82 to 3.03 Å, where O had 2 Sn at 2.06 Å and 4 Sr at 2.84 Å (of which 1 Sr is now 3.05 Å away), and one O atom has moved 1.6 Å towards the defect's site. At a charge of +3, with two unpaired electrons and 87% of the atoms' spin on one N and one O, it has 1 O at 1.28 Å and 2 Sr at 2.92 Å, where O had 2 Sn at 2.06 Å and 4 Sr at 2.84 Å (of which 2 Sr are now 3.06 to 3.23 Å away and 2 Sn are now 2.28 to 2.33 Å away), and one O atom has moved 1.6 Å towards the defect's site.", "At a charge of +3, HSE06 leaves a force of 0.8 eV/Å, net of any in the perfect cell, on an atom, so that state might gain up to some tenths of an eV by relaxing.", "HSE06 often makes so wide a gap too narrow, by a few tenths of an eV or, in the widest, by over 2 eV, so levels may lie further from one edge or both than is given, and one just inside the true gap may be missed.", "The remaining notes are on the crystal's structure and ground state.", "The crystal lies 7 meV per atom above another structure of this formula, a measured one (COD 9014162) in space group Pnma."]}, "run_times": {"this_property": ["Our DFT code, HSE06 single point with band energies (10 atoms, 75 k-points, bands at 3 k-points): 27 s on 16 vCPUs (AMD EPYC).", "Our DFT code, r²SCAN single point with band energies (10 atoms, 5×5×5 k-mesh, bands at 4 k-points): 6 s on 4 vCPUs (AMD EPYC).", "Our DFT code, r²SCAN DFPT Γ-point phonons, permittivity and Born charges with their ground state (10 atoms, 5×5×5 k-mesh, further k-points of its own for the field's response): 19 s on 16 vCPUs (AMD EPYC).", "pydefect, finite-size charge corrections, 22 runs: 2 to 3 s each on 4 vCPUs, summing to 57 s.", "Its runs, timed or not, include those on the perfect crystal, and the semilocal search for the defect's structures."]}}